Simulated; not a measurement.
{"material": "amorphous Ge₂₀Se₅₀Te₃₀", "nominal_atomic_percent": {"Ge": 20.0, "Se": 50.0, "Te": 30.0}, "how_its_cells_were_made": "A learned potential (a NEP) cooled 6 melts of about 100 atoms (starting temperature 1200 K) at 0.7 K/ps, under 0.3 GPa, and another, PET-MAD, annealed them. VASP, in r²SCAN+rVV10 without spin, then relaxed each glass's atoms and volume at 0 K. The melts were cooled under a load, which was chosen to bring six trial glasses near their measured densities. So fast a quench leaves more disorder than a real glass has, and the composition may really crystallise or unmix.", "cells": 6, "density": {"method": "The volume that VASP's r²SCAN+rVV10 gave after the learned potential's quench.", "known_error": "It was about 4% under the measured density in 32 chalcogenide glasses and films.", "g_per_cm3": 4.65}, "thermal_conductivity": {"method": "Calculated by the harmonic theory of Allen and Feldman, in r²SCAN+rVV10 without spin, by our plane-wave PAW DFT code. That relaxed each cell's atoms again at its volume, to 0.003 eV/Å, and found its force constants by perturbation theory, at 300 eV and Γ. They were interpolated to 4×4×4 wavevectors, with the long-ranged forces of the Born charges. Those forces are left out in cell 6, where the filled and empty levels at that k-point, which may be a defect's, lie within 0.5 eV, and the levels there are smeared by 0.05 eV. A mode's diffusivity sums its couplings to the others by the heat flux, and we gave that sum's delta function a Gaussian's standard deviation of 0.33 to 0.34 meV, which is four spacings of the lower half of the modes. The modes have Bose–Einstein statistics, and the structure is frozen at every temperature. Anharmonicity, the long free paths of sound waves, any electrons' heat and a film's interfaces are left out.", "known_error": "It usually reads low, and it failed its check on changes. For about 35 chalcogenide glasses and films at room temperature, it gave a median of about 0.75 of the measured value, and 0.6 to 1.15 for eight in ten. Most bulk selenides read about 0.7, as did Ge₂Sb₂Te₅, the best-measured film, while one laboratory's films and two Te-rich glasses mostly read high. It followed the changes among bulk Ge–Ga–Se glasses, but among like tellurides it did worse than assuming none. Other temperatures are unchecked, and many such glasses soften or crystallise below 600 K.", "numerical_tests": "In tests on about ten chalcogenide cells, another k-point moved the value at 300 K by up to 4%, and the recommended 500 eV by about 1% at most. Leaving out the Born charges' forces lowered it by 2 to 6%. VASP's force constants, with our own sum, gave 7% more in one cell. Twice the atoms moved GeSe₂'s by −1 ± 3%.", "at_300_k_w_per_m_k": 0.124, "its_standard_error_over_the_cells": 0.002, "by_cell_at_300_k_w_per_m_k": {"1": 0.119, "2": 0.122, "3": 0.131, "4": 0.124, "5": 0.126, "6": 0.124}, "thermal_diffusivity_at_300_k_mm2_per_s": 0.104, "by_temperature_w_per_m_k": {"100 K": 0.115, "150 K": 0.121, "200 K": 0.123, "250 K": 0.124, "300 K": 0.124, "400 K": 0.125, "500 K": 0.125, "600 K": 0.126}}, "minimum_thermal_conductivity": {"method": "Cahill and Pohl's formula, for comparison, with the speeds of sound from Voigt's averages of VASP's r²SCAN+rVV10 elastic constants. For those a learned potential proposed how the ions follow a strain.", "known_error": "It reads high. For about 35 chalcogenides, the value at 300 K was a median 1.3 times the measured one, and 1.1 to 2.1 for eight in ten. Such cells' Young's moduli average about 14% under the measured ones, so the speeds are probably a little low.", "longitudinal_and_transverse_speeds_km_per_s": [2.1, 1.14], "at_300_k_w_per_m_k": 0.23, "at_high_temperature_w_per_m_k": 0.24}, "thermodynamics": {"method": "Our harmonic sums over the same r²SCAN+rVV10 modes of our DFT code, at constant volume.", "known_error": "They weren't checked against measurements. They leave out anharmonicity, expansion, the glass transition and the configurational entropy.", "heat_capacity_j_per_g_k": {"100 K": 0.196, "150 K": 0.229, "200 K": 0.244, "250 K": 0.253, "300 K": 0.258, "400 K": 0.263, "500 K": 0.266, "600 K": 0.267}, "vibrational_entropy_at_300_k_j_per_k_and_mole_of_atoms": 43.9, "zero_point_energy_mev_per_atom": 24.6}, "vibrations": {"method": "Our sums over the same harmonic r²SCAN+rVV10 modes and Allen–Feldman diffusivities of our DFT code, with the cells pooled. A participation ratio is 1 where all atoms share a mode's energy equally.", "known_error": "They weren't checked against measurements. In four cells of various glasses, VASP's wavenumbers agreed within about 5 cm⁻¹ (root mean square). So small a cell describes the lowest band poorly, and overstates a localised mode's participation ratio.", "columns": ["per cent of the modes", "their mean diffusivity in mm²/s", "per cent of the conductivity at 300 K", "their mean participation ratio at Γ", "per cent of the infrared intensity at Γ, by the Born charges of cells 1, 2, 3, 4 and 5"], "by_wavenumber_per_cm": {"0 to 20": [3.6, 0.397, 14.6, 0.34, 0.5], "20 to 40": [10.6, 0.255, 27.2, 0.42, 2.0], "40 to 60": [12.0, 0.184, 22.1, 0.44, 3.1], "60 to 80": [12.1, 0.133, 16.1, 0.43, 4.4], "80 to 100": [11.0, 0.089, 9.8, 0.37, 5.7], "100 to 120": [7.2, 0.052, 3.7, 0.28, 4.5], "120 to 140": [3.9, 0.028, 1.1, 0.16, 3.8], "140 to 160": [2.9, 0.012, 0.3, 0.09, 3.3], "160 to 180": [4.9, 0.011, 0.5, 0.09, 4.3], "180 to 200": [5.0, 0.01, 0.5, 0.08, 4.8], "200 to 220": [4.9, 0.011, 0.5, 0.08, 5.0], "220 to 240": [3.5, 0.005, 0.1, 0.05, 5.6], "240 to 260": [4.6, 0.024, 1.0, 0.11, 22.6], "260 to 280": [5.5, 0.026, 1.3, 0.13, 14.8], "280 to 300": [4.9, 0.02, 0.9, 0.12, 9.9], "300 to 320": [3.1, 0.013, 0.3, 0.09, 5.6], "320 to 340": [0.1, 0.0, 0.0, 0.04, 0.0]}}, "dielectric_response": {"method": "Perturbation theory in r²SCAN+rVV10 by our DFT code, on one shifted k-point, with the ions' part from the harmonic modes at Γ. One soft mode can dominate that part in a cell, so these are medians over cells 1, 2, 3, 4 and 5.", "known_error": "These weren't checked against measurements, and defect levels in a quenched cell's gap can inflate them. In 99 chalcogenide cells the electronic constant was a median 6% above that of a method in VASP, and the static one 9%. In cells 2, 3, 4 and 5, the program warned that the k-points may be too few for this response.", "electronic_dielectric_constant": 9.27, "static_dielectric_constant": 16.9, "mean_born_charges_e": {"Ge": 2.45, "Se": -1.2, "Te": 0.34}}, "run_times": ["r²SCAN+rVV10 relaxation, perturbation theory with a field and Allen–Feldman sums in our DFT code, 5 runs (100 atoms): 1,391 to 3,556 s each on 16 vCPUs (AMD EPYC).", "r²SCAN+rVV10 relaxation, perturbation theory and Allen–Feldman sums in our DFT code (100 atoms): 3,168 s on 16 vCPUs (AMD EPYC)."]}